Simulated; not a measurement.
{"formula": "La2Pt3Ga4Sn", "space_group": "P-4m2", "property": "Bader charges", "method": {"name": "r²SCAN, with Bader's analysis of the density", "program": "our DFT code", "known_error": "In our tests on over 100 crystals, our DFT code's and VASP's mean charges of an element differed by 0.01 e in the median, and by about 0.3 e at most, in perchlorates, where our DFT code's match a calculation with all the electrons."}, "notes": ["Sites are numbered by element in the order of the structure's list, and are given only where an element's atoms differ by 0.05 e or more.", "A Bader charge is not an oxidation state: in a salt it's usually smaller, and in an alloy it also counts how the atoms share the space.", "Our own script averages the atoms' charges, and gives any maximum of the density on a bond between two like atoms of a non-metal or metalloid to those atoms.", "Electrons between the atoms, as in an electride, count as an atom's unless the density has a maximum there.", "The values leave out spin–orbit coupling."], "structure": {"cell": {"a": 4.368, "c": 10.673}, "sites": [["La", "2g", 0, 0.5, 0.2617], ["Pt", "1a", 0, 0, 0], ["Pt", "2g", 0, 0.5, 0.622], ["Ga", "1c", 0.5, 0.5, 0.5], ["Ga", "1d", 0, 0, 0.5], ["Ga", "2g", 0, 0.5, 0.8518], ["Sn", "1b", 0.5, 0.5, 0]], "relaxed_in": "r²SCAN", "starting_structure": "a calculated one from the Alexandria database"}, "values": {"mean_charges_e": {"La": 1.62, "Pt": -1.44, "Ga": 0.27, "Sn": -0.01}, "charges_of_unlike_sites_e": {"Pt1": -1.26, "Pt2": -1.53, "Ga1": 0.42, "Ga2": 0.41, "Ga3": 0.13}, "mean_basin_volumes_Å3": {"La": 21.8, "Pt": 25.5, "Ga": 15.2, "Sn": 22.6}}, "ground_state": {"method": "r²SCAN", "program": "our DFT code", "energy_above_hull_meV_per_atom": 38, "magnetic_order": "none"}, "run_times": {"this_property": ["Our DFT code, r²SCAN single point with Bader charges (10 atoms, 432 k-points): 45 s on 4 vCPUs (AMD EPYC)."]}}